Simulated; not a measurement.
{"formula": "Ca6O5F", "space_group": "C2/m", "property": "electric field gradients and quadrupole couplings", "method": {"name": "r²SCAN", "program": "dft", "known_error": "In our tests on 74 crystals, 83 quadrupole couplings of various elements lay typically 10% from the measured ones, and within 25% four times in five, though small ones can be far off."}, "notes": ["The gradients are for atoms at rest. Vzz is the tensor's principal value of largest size. A coupling is the size of eQVzz/h, for the isotope's tabulated quadrupole moment Q (Stone, IAEA, INDC(NDS)-0833, 2021). A site's number counts its element's sites in the structure's order."], "caution": "Some of these results are doubtful; see the notes after them.", "structure": {"cell": {"a": 5.886, "b": 10.188, "c": 5.882, "beta": 109.52}, "sites": [["Ca", "4i", 0.2409, 0, 0.7588], ["Ca", "8j", 0.2419, 0.1727, 0.2445], ["O", "2a", 0, 0, 0], ["O", "4g", 0, 0.3353, 0], ["O", "4h", 0, 0.167, 0.5], ["F", "2d", 0, 0.5, 0.5]], "relaxed_in": "r²SCAN", "starting_structure": "a calculated one from the Alexandria database"}, "values": {"sites": {"Ca1": {"Vzz_1e21_V_per_m2": 2.43, "asymmetry": 0.08, "isotope": "43Ca", "quadrupole_coupling_size_MHz": 2.4, "highest_NQR_line_MHz": 0.514}, "Ca2": {"Vzz_1e21_V_per_m2": 2.45, "asymmetry": 0.05, "isotope": "43Ca", "quadrupole_coupling_size_MHz": 2.42, "highest_NQR_line_MHz": 0.518}, "O1": {"Vzz_1e21_V_per_m2": -1.02, "asymmetry": 0.82, "Vzz_axis": "towards a neighbouring Ca", "isotope": "17O", "quadrupole_coupling_size_MHz": 0.63, "highest_NQR_line_MHz": 0.172}, "O2": {"Vzz_1e21_V_per_m2": 0.66, "asymmetry": 0.09, "Vzz_axis": "at 76° to its shortest bond (to Ca)", "isotope": "17O", "quadrupole_coupling_size_MHz": 0.411, "highest_NQR_line_MHz": 0.123}, "O3": {"Vzz_1e21_V_per_m2": -0.46, "asymmetry": 0.08, "Vzz_axis": "at 53° to its shortest bond (to Ca)", "isotope": "17O", "quadrupole_coupling_size_MHz": 0.286, "highest_NQR_line_MHz": 0.086}, "F": {"Vzz_1e21_V_per_m2": -0.09, "asymmetry": 0.04}}}, "ground_state": {"method": "r²SCAN", "program": "dft", "energy_above_hull_meV_per_atom": 113, "magnetic_order": "none"}, "notes_on_the_results": {"notes": ["By Löwdin's projections, O1's p orbital along the axis of Vzz holds 1.69 electrons, and the two across it 1.68 each on average; O2's p orbital along the axis of Vzz holds 1.68 electrons, and the two across it 1.69 each on average; O3's p orbital along the axis of Vzz holds 1.69 electrons, and the two across it 1.69 each on average. These counts move charge from anions to cations, so they compare only between sites with like neighbours, and to about 0.03 electron. In our tests an imbalance of under 0.2 electron followed the gradient poorly.", "At Ca1, Ca2 and F, a coarser mesh of k-points may change the gradient by up to a quarter, or by 0.04 × 10²¹ V/m² where it is small.", "Where the asymmetry is near 1, Vzz's sign and axis say little.", "The remaining notes are on the crystal's structure and ground state.", "The ground state's Fermi level lies about 0.8 eV above a gap of about 4.4 eV, with 1 electron between them for every 12 atoms."]}, "run_times": {"this_property": ["r²SCAN single point with electric field gradients, 2 runs (12 atoms): 8 s (576 k-points) and 18 s (11×11×11 k-mesh) on 16 vCPUs (AMD EPYC).", "r²SCAN single point (12 atoms, 576 k-points): 15 s on 16 vCPUs (AMD EPYC).", "Together these used 11 vCPU-minutes."]}}